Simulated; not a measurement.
{"formula": "C6H16N2O6P2Pb", "space_group": "C2/c", "property": "electric field gradients and quadrupole couplings", "method": {"name": "r²SCAN+rVV10", "program": "dft", "known_error": "In our tests on 74 crystals, 83 quadrupole couplings of various elements lay typically 10% from the measured ones, and within 25% four times in five, though small ones can be far off."}, "notes": ["The gradients are for atoms at rest. Vzz is the tensor's principal value of largest size. A coupling is the size of eQVzz/h, for the isotope's tabulated quadrupole moment Q (Stone, IAEA, INDC(NDS)-0833, 2021). A site's number counts its element's sites in the structure's order.", "Spin–orbit coupling is left out, which can move the gradients at and beside Pb. In our tests it moved some heavy elements' by next to nothing, and Bi's in Bi₂Se₃ by over half.", "We haven't compared a gradient at Pb with measurement, so the known error doesn't cover it.", "Our tests had no ²H, and no ¹⁴N in a molecule. Where water or a CH₃, NH₃ or NH₄ group turns, a measured coupling is an average, and can be far smaller.", "The remaining notes are on the crystal's structure and ground state.", "The gap in r²SCAN+rVV10 is typically 20 to 30% too narrow, by our tests.", "With spin–orbit coupling a gap in r²SCAN+rVV10 is usually too narrow, so it needn't be nearer the real one than the gap without."], "values": {"sites": {"N": {"Vzz_1e21_V_per_m2": -8.56, "asymmetry": 0.07, "Vzz_axis": "at 70° to its shortest bond (to C)", "isotope": "14N", "quadrupole_coupling_size_MHz": 4.23, "highest_NQR_line_MHz": 3.24}, "H1": {"Vzz_1e21_V_per_m2": 2.66, "asymmetry": 0.08, "isotope": "2H", "quadrupole_coupling_size_MHz": 0.184, "highest_NQR_line_MHz": 0.142}, "H2": {"Vzz_1e21_V_per_m2": 2.76, "asymmetry": 0.06, "isotope": "2H", "quadrupole_coupling_size_MHz": 0.191, "highest_NQR_line_MHz": 0.146}, "H3": {"Vzz_1e21_V_per_m2": 2.55, "asymmetry": 0.06, "isotope": "2H", "quadrupole_coupling_size_MHz": 0.176, "highest_NQR_line_MHz": 0.135}, "H4": {"Vzz_1e21_V_per_m2": 2.76, "asymmetry": 0.07, "isotope": "2H", "quadrupole_coupling_size_MHz": 0.191, "highest_NQR_line_MHz": 0.146}, "H5": {"Vzz_1e21_V_per_m2": 2.63, "asymmetry": 0.07, "isotope": "2H", "quadrupole_coupling_size_MHz": 0.182, "highest_NQR_line_MHz": 0.139}, "H6": {"Vzz_1e21_V_per_m2": 1.92, "asymmetry": 0.16, "isotope": "2H", "quadrupole_coupling_size_MHz": 0.133, "highest_NQR_line_MHz": 0.105}, "H7": {"Vzz_1e21_V_per_m2": 2.49, "asymmetry": 0.08, "isotope": "2H", "quadrupole_coupling_size_MHz": 0.172, "highest_NQR_line_MHz": 0.132}, "H8": {"Vzz_1e21_V_per_m2": 2.6, "asymmetry": 0.07, "isotope": "2H", "quadrupole_coupling_size_MHz": 0.179, "highest_NQR_line_MHz": 0.138}, "Pb": {"Vzz_1e21_V_per_m2": -18.1, "asymmetry": 0.09}, "C1": {"Vzz_1e21_V_per_m2": 2.73, "asymmetry": 0.3}, "C2": {"Vzz_1e21_V_per_m2": 2.93, "asymmetry": 0.17}, "C3": {"Vzz_1e21_V_per_m2": 2.85, "asymmetry": 0.07}, "P": {"Vzz_1e21_V_per_m2": 3.37, "asymmetry": 0.61}, "O1": {"Vzz_1e21_V_per_m2": 7.16, "asymmetry": 0.4, "isotope": "17O", "quadrupole_coupling_size_MHz": 4.43, "highest_NQR_line_MHz": 1.29}, "O2": {"Vzz_1e21_V_per_m2": 10.4, "asymmetry": 0.7, "isotope": "17O", "quadrupole_coupling_size_MHz": 6.45, "highest_NQR_line_MHz": 1.79}, "O3": {"Vzz_1e21_V_per_m2": 7.67, "asymmetry": 0.27, "isotope": "17O", "quadrupole_coupling_size_MHz": 4.75, "highest_NQR_line_MHz": 1.4}}}, "structure": {"cell": {"a": 17.148, "b": 8.774, "c": 8.237, "beta": 105.54}, "sites": [["N", "8f", 0.0888, 0.2428, 0.3476], ["H", "8f", 0.0505, 0.1191, 0.1228], ["H", "8f", 0.0479, 0.2036, 0.5646], ["H", "8f", 0.0722, 0.0056, 0.3055], ["H", "8f", 0.1386, 0.3091, 0.5992], ["H", "8f", 0.1398, 0.1085, 0.5649], ["H", "8f", 0.1934, 0.1523, 0.945], ["H", "8f", 0.204, 0.1628, 0.3305], ["H", "8f", 0.1998, 0.3559, 0.3927], ["Pb", "4e", 0, 0.4834, 0.25], ["C", "8f", 0.0443, 0.113, 0.2509], ["C", "8f", 0.1048, 0.2138, 0.5299], ["C", "8f", 0.1671, 0.2672, 0.3078], ["P", "8f", 0.1585, 0.3372, 0.0955], ["O", "8f", 0.0822, 0.4339, 0.0505], ["O", "8f", 0.1425, 0.1985, 0.9694], ["O", "8f", 0.236, 0.4183, 0.0962]], "relaxed_in": "r²SCAN+rVV10", "starting_structure": "a measured one from the Crystallography Open Database"}, "ground_state": {"method": "r²SCAN+rVV10", "program": "dft", "energy_above_hull_meV_per_atom": 126, "magnetic_order": "none"}, "notes_on_the_results": {"notes": ["Among the atoms of N, Vzz lies along 2 different directions.", "By Löwdin's projections, N's p orbital along the axis of Vzz holds 1.57 electrons, and the two across it 1.15 each on average. These counts move charge from anions to cations, so they compare only between sites with like neighbours, and to about 0.03 electron. In our tests such counts followed large changes of a gradient, but not always those of about 10%."]}, "run_times": {"this_property": ["r²SCAN+rVV10 single point with electric field gradients (66 atoms, 72 k-points): 27 s on 16 vCPUs (AMD EPYC).", "r²SCAN+rVV10 single point (66 atoms, 72 k-points): 33 s on 16 vCPUs (AMD EPYC).", "Together these used 16 vCPU-minutes."]}}